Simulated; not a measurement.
{"formula": "ScNbO4", "space_group": "P2/c", "property": "effective masses", "method": {"name": "r²SCAN without spin–orbit coupling or phonons, as the bare bands' conductivity masses, averaged over each edge's carriers at 300 K", "program": "The DFT code and BoltzTraP2 26.3.1"}, "notes": ["A carrier's mass is the harmonic mean over directions.", "The distance to the next band is the least at one k-point, among the states within 0.1 eV of the edge.", "Coordinates of k are in the reciprocal axes of the conventional cell.", "The remaining notes are on the crystal's structure and ground state.", "In a wide-gap oxide of Ti, V, Nb, Ta, Mo or W, the gap in r²SCAN is typically 0 to 15% below the measured edge of absorption, by our tests."], "caution": "Some of these results are doubtful; see the notes after them.", "structure": {"cell": {"a": 4.822, "b": 5.688, "c": 5.092, "beta": 91.07}, "sites": [["Sc", "2e", 0, 0.1824, 0.25], ["Nb", "2f", 0.5, 0.6839, 0.25], ["O", "4g", 0.2361, 0.1144, 0.5927], ["O", "4g", 0.2815, 0.3938, 0.0622]], "relaxed_in": "r²SCAN", "starting_structure": "a calculated one from the Materials Project"}, "values": {"electron_mass_mₑ": 2.3, "electron_masses_by_direction_mₑ": {"at 3° from the normal to the ab plane": 1.8, "along b": 2.4, "at 3° from a": 2.9}, "electron_density_of_states_mass_mₑ": 2.2, "effective_density_of_conduction_states_at_300_K_per_cm3": 8.1e+19, "conduction_bottom_at": "Γ", "distance_to_the_next_conduction_band_eV": 0.1, "hole_mass_mₑ": 3.2, "hole_masses_by_direction_mₑ": {"at 9° from the normal to the ab plane": 2.4, "along b": 3.1, "at 9° from a": 5.5}, "hole_density_of_states_mass_mₑ": 6.6, "effective_density_of_valence_states_at_300_K_per_cm3": 4.2e+20, "valence_top_at": "near k = (0.07, 0, −0.35)", "distance_to_the_next_valence_band_eV": 0.0}, "ground_state": {"method": "r²SCAN", "program": "dft", "energy_above_hull_meV_per_atom": 0, "magnetic_order": "none"}, "notes_on_the_results": {"on_the_method": {"known_error": "We have no test on bands as narrow as its holes', whose masses depend strongly on the functional, and whose real carriers often hop as small polarons, while in our tests the electrons' masses of 12 semiconductors were 8% off HSE06's."}}, "run_times": {"this_property": ["r²SCAN single point with band energies, 2 runs (12 atoms, 72 k-points): 4 s (bands at 1 k-point) and 9 s (bands at 111 k-points) on 4 vCPUs (AMD EPYC).", "r²SCAN single point with band energies, 4 runs (12 atoms, 72 k-points): from 5 s (bands at 290 k-points) to 13 s (bands at 320 k-points) on 16 vCPUs (AMD EPYC), summing to 28 s.", "BoltzTraP2, band interpolation and Boltzmann transport (12 atoms, 7 bands, 621 irreducible k-points): 12 s on 4 vCPUs (AMD EPYC).", "Together these used 9.1 vCPU-minutes."]}}